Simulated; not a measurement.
{"formula": "Pd7Cu2Ag3", "space_group": "Fmmm", "property": "optical response and colour of a metal", "method": {"name": "r²SCAN", "program": "dft", "known_error": "In our tests on 21 metals, its reflectance near 633 nm missed the measured one by 4 percentage points in the median, but by 19 to 28 in copper, TiN and AuAl₂, and in an earlier test by 38 in VN."}, "notes": ["The spectrum is that of independent particles, without local fields or spin–orbit coupling. The free electrons' damping isn't calculated, but taken as 0.1 eV. The transitions between bands are smeared by 0.1 eV, and their lifetimes, which would smooth peaks and dips, are left out.", "A reflectance is a flat surface's at normal incidence, and the colour is that of its mirror reflection in daylight. They and ε are means over polarisations. The film is free-standing and has that mean ε, and the sunlight is AM1.5G. The sphere is far smaller than the wavelength, and a value for a range is a mean over photon energy.", "r²SCAN puts the filled d bands of Ag too high, so any transitions from them begin too low, in a true metal by some tenths of an eV.", "The lowest plasmon is taken as the first energy at which ε₁ rises through zero with an ε₂ under 2, or under 5 if that zero is sharp."], "structure": {"cell": {"a": 5.51, "b": 7.889, "c": 16.504}, "sites": [["Pd", "4a", 0, 0, 0], ["Pd", "8f", 0.25, 0.25, 0.25], ["Pd", "16j", 0.25, 0.25, 0.0852], ["Cu", "8i", 0, 0, 0.3338], ["Ag", "4b", 0, 0, 0.5], ["Ag", "8i", 0, 0, 0.1692]], "relaxed_in": "r²SCAN", "starting_structure": "a calculated one from the Alexandria database"}, "values": {"unscreened_plasma_energy_of_free_electrons_eV": 5.26, "least_unscreened_plasma_energy_over_polarisations_eV": 4.65, "polarisation_of_plasmon_and_onset": "along a", "lowest_plasmon_eV": null, "interband_onset_eV": null, "reflectance_percent": {"450 nm": 56, "550 nm": 62, "633 nm": 64, "650 nm": 65}, "permittivity_at_633_nm": {"ε1": -9.5, "ε2": 17}, "interband_ε2": {"0.5 eV": 74, "0.75 eV": 36, "1 eV": 30, "1.25 eV": 26, "1.5 eV": 22, "2 eV": 16, "3 eV": 9.6, "5 eV": 4.9}, "plasmonic_quality_−ε1/ε2_at_633_nm": 0.56, "colour_CIELAB": {"L*": 83, "a*": 0, "b*": 5, "C*": 5}, "sunlight_absorbed_by_an_opaque_piece_percent": 32, "daylight_through_a_10_nm_film_percent": 28, "width_of_hyperbolic_range_eV": 0.0, "absorption_of_a_small_sphere_in_water_um2_per_um3": {"400 to 700 nm": 21, "700 to 1350 nm": 4.6}, "mean_interband_ε2_from_800_to_2500_nm": 33}, "ground_state": {"method": "r²SCAN", "program": "dft", "energy_above_hull_meV_per_atom": 42, "magnetic_order": "none"}, "notes_on_the_results": {"notes": ["The free electrons' plasma energy is 5.26 eV (5.5 along a, 4.7 along b and 5.5 along c). The plasmon is given for light polarised along a, where the crystal conducts best. That polarisation's ε₁ first rises through zero at 7.25 eV, but with an ε₂ of 2.3 that is too damped to count as a plasmon. With such a loss a zero counts only if its width is under a fifth of its energy, and this one's width is more than that energy. That polarisation has no plasmon up to 24 eV.", "For light polarised along a, the ε₂ of the transitions between bands is already over 1 at 0.3 eV, the lowest energy that is looked at, so no onset is given.", "At 633 nm, depending on the polarisation, it reflects 64% along a, 62% along b and 66% along c, a contrast of 3 points by the unrounded values.", "The absorption of a small sphere of it in water has no strong, clear peak between 0.5 and 5 eV, but rises to 100 μm² per μm³ by 5 eV. The sphere's plasmon needs ε₁ near −3.5 and a small ε₂."]}, "run_times": {"this_property": ["r²SCAN single point with independent-particle optics (12 atoms, 324 k-points, 202 bands, k·p interpolation between the k-points): 8.8 min on 4 vCPUs (Intel Xeon)."]}}